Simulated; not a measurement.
{"formula": "Y2Pt4Ga3Sn", "space_group": "P-4m2", "property": "electric field gradients and quadrupole couplings", "method": {"name": "r²SCAN", "program": "dft", "known_error": "These runs use's own PAW data, which differ from the ground state's."}, "notes": ["The gradients are for atoms at rest. Vzz is the tensor's principal value of largest size. A coupling is the size of eQVzz/h, for the isotope's tabulated quadrupole moment Q (Stone, IAEA, INDC(NDS)-0833, 2021). A site's number counts its element's sites in the structure's order.", "Spin–orbit coupling is left out, which can move the gradients at and beside Pt and Sn. In our tests it moved some heavy elements' by next to nothing, and Bi's in Bi₂Se₃ by over half."], "caution": "Some of these results are doubtful; see the notes after them.", "values": {"sites": {"Y": {"Vzz_1e21_V_per_m2": 5.14, "asymmetry": 0.11}, "Pt1": {"Vzz_1e21_V_per_m2": 4.15, "asymmetry": 0.0, "Vzz_axis": "along c"}, "Pt2": {"Vzz_1e21_V_per_m2": 4.44, "asymmetry": 0.0, "Vzz_axis": "along c"}, "Pt3": {"Vzz_1e21_V_per_m2": -8.63, "asymmetry": 0.68, "Vzz_axis": "along c (towards a neighbouring Ga)"}, "Ga1": {"Vzz_1e21_V_per_m2": -3.61, "asymmetry": 0.0, "isotope": "69Ga", "quadrupole_coupling_size_MHz": 14.9, "highest_NQR_line_MHz": 7.46}, "Ga2": {"Vzz_1e21_V_per_m2": -5.69, "asymmetry": 0.04, "isotope": "69Ga", "quadrupole_coupling_size_MHz": 23.5, "highest_NQR_line_MHz": 11.8}, "Sn": {"Vzz_1e21_V_per_m2": -7.6, "asymmetry": 0.0}}}, "structure": {"cell": {"a": 4.127, "c": 11.122}, "sites": [["Y", "2g", 0, 0.5, 0.2437], ["Pt", "1a", 0, 0, 0], ["Pt", "1b", 0.5, 0.5, 0], ["Pt", "2g", 0, 0.5, 0.6514], ["Ga", "1c", 0.5, 0.5, 0.5], ["Ga", "2g", 0, 0.5, 0.8695], ["Sn", "1d", 0, 0, 0.5]], "relaxed_in": "r²SCAN", "starting_structure": "a calculated one from the Alexandria database"}, "ground_state": {"method": "r²SCAN", "program": "dft", "energy_above_hull_meV_per_atom": 31, "magnetic_order": "none"}, "notes_on_the_results": {"notes": ["By Löwdin's projections in the DFT code, Pt1's d orbitals hold 8.98 electrons, and dxy + dx²−y² − (dxz + dyz)/2 − dz² is −0.07, with z along the axis of Vzz; Pt2's d orbitals hold 8.98 electrons, and dxy + dx²−y² − (dxz + dyz)/2 − dz² is −0.06, with z along the axis of Vzz; Pt3's d orbitals hold 9.04 electrons, and dxy + dx²−y² − (dxz + dyz)/2 − dz² is +0.02, with z along the axis of Vzz. These counts move charge from anions to cations, so they compare only between sites with like neighbours, and to about 0.03 electron. A positive imbalance makes Vzz more positive, but uneven p orbitals, which aren't counted, often outweigh it.", "The gradient at Pt1, Pt2 and Pt3 is what is left of large parts that cancel.", "At Y, Ga1, Ga2 and Sn, a coarser mesh of k-points may change the gradient by up to a quarter, or by 0.04 × 10²¹ V/m² where it is small.", "We haven't compared a gradient at Pt1, Pt2 and Pt3 with measurement, so the known error doesn't cover it."]}, "run_times": {"this_property": ["r²SCAN single point with electric field gradients (10 atoms, 1,960 k-points): 3.4 min on 4 vCPUs (Intel Xeon).", "r²SCAN single point with electric field gradients on a coarser k-mesh as a check (10 atoms, 968 k-points): 58 s on 4 vCPUs (Intel Xeon).", "r²SCAN single point (10 atoms, 432 k-points): 39 s on 4 vCPUs (AMD EPYC).", "Together these used 20 vCPU-minutes."]}}